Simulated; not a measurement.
{"formula": "ScCoSi3", "space_group": "Cmmm", "property": "plasma frequency and Fermi velocity", "method": {"name": "r²SCAN", "program": "The DFT code and BoltzTraP2 26.3.1", "known_error": "In our tests on 28 metals, its plasma frequencies missed the measured ones by 13% in the median and were mostly too high, most of all in the magnets Fe and FeSn, at 1.7 and 2.6 times the measured."}, "notes": ["BoltzTraP2 interpolated the bands from 624 irreducible k-points. The sums over the Fermi surface are at 300 K, without spin–orbit coupling. The plasma frequency is Drude's, unscreened. All electrons are taken to have one mean free path λ, which isn't calculated. Correlations that make electrons heavier are left out.", "The remaining notes are on the crystal's structure and ground state.", "r²SCAN puts the magnetic metals Cr, Fe and Co too low in energy beside many of their compounds, so one that has been made can seem unstable, most of all where that element is among its competing phases."], "structure": {"cell": {"a": 3.82, "b": 20.688, "c": 3.808}, "sites": [["Sc", "4i", 0, 0.1687, 0], ["Co", "4j", 0, 0.3886, 0.5], ["Si", "4i", 0, 0.443, 0], ["Si", "4j", 0, 0.0572, 0.5], ["Si", "4j", 0, 0.2839, 0.5]], "relaxed_in": "r²SCAN", "starting_structure": "a calculated one, made by putting other elements into a structure from the Materials Project or the Crystallography Open Database and relaxing it with the learned potential PET-OMat"}, "values": {"plasma_frequency_eV": 3.79, "rms_fermi_velocity_1e5_m_per_s": 4.42, "resistivity_times_mean_free_path_1e-16_ohm_m2": 16.4, "lowest_plasma_frequency_eV": 2.26, "highest_plasma_frequency_eV": 4.49, "resistivity_times_mean_free_path_along_best_axis_1e-16_ohm_m2": 12.2, "resistivity_times_mean_free_path_along_worst_axis_1e-16_ohm_m2": 41.3}, "ground_state": {"method": "r²SCAN", "program": "dft", "energy_above_hull_meV_per_atom": 19, "magnetic_order": "none"}, "notes_on_the_results": {"notes": ["The plasma frequency is 4.49 eV along a, 4.23 along c and 2.26 along b, with a root mean square of 3.79. On their own k-mesh, these sums have 0.42 states per eV and atom at the Fermi level.", "The resistivity times λ is 12.2 × 10⁻¹⁶ Ω m² along a, 12.9 along c and 41.3 along b, with a harmonic mean of 16.4."]}, "run_times": {"this_property": ["r²SCAN single point with band energies, 5 runs (10 atoms, 280 k-points): from 8 s (bands at 108 k-points) to 11 s (bands at 320 k-points) on 16 vCPUs (AMD EPYC), summing to 50 s.", "BoltzTraP2, band interpolation and Boltzmann transport, 3 runs (10 atoms, 6 bands): from 3 s (108 irreducible k-points) to 5 s (624 irreducible k-points) on 4 vCPUs (AMD EPYC), summing to 12 s.", "Together these used 14 vCPU-minutes."]}}